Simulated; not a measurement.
{"formula": "CeIr3Si2", "space_group": "Imma", "property": "plasma frequency and Fermi velocity", "method": {"name": "r²SCAN", "program": "The DFT code and BoltzTraP2 26.3.1", "known_error": "In our tests on 28 metals, its plasma frequencies missed the measured ones by 13% in the median and were mostly too high, most of all in the magnets Fe and FeSn, at 1.7 and 2.6 times the measured."}, "notes": ["BoltzTraP2 interpolated the bands from 2304 irreducible k-points. The sums over the Fermi surface are at 300 K, without spin–orbit coupling. The plasma frequency is Drude's, unscreened. All electrons are taken to have one mean free path λ, which isn't calculated. Correlations that make electrons heavier are left out.", "These are the figures of the magnetic order that is given, and can change much with that order.", "Where Ce's 4f states lie at the Fermi level, their correlation can make the real velocity and plasma frequency far lower.", "The remaining notes are on the crystal's structure and ground state.", "r²SCAN leaves the 4f electron of trivalent Ce at the Fermi level, which can make an insulator a metal. A partly filled 4f shell has several states in r²SCAN, and a calculation can end in one that is up to 0.1 eV per atom above the lowest.", "r²SCAN can give a metal moments that are too large, or that the real one lacks, and can choose the wrong order."], "caution": "The crystal's structure or ground state is in some doubt; see the notes after the results.", "structure": {"cell": {"a": 7.176, "b": 9.754, "c": 5.615}, "sites": [["Ce", "4e", 0, 0.25, 0.7186], ["Ir", "4c", 0.25, 0.25, 0.25], ["Ir", "8f", 0.2813, 0, 0], ["Si", "8h", 0, 0.079, 0.2]], "relaxed_in": "r²SCAN", "starting_structure": "a measured one from the Crystallography Open Database"}, "values": {"plasma_frequency_eV": 2.5, "rms_fermi_velocity_1e5_m_per_s": 2.57, "resistivity_times_mean_free_path_1e-16_ohm_m2": 30.9, "lowest_plasma_frequency_eV": 1.88, "highest_plasma_frequency_eV": 3.4, "resistivity_times_mean_free_path_along_best_axis_1e-16_ohm_m2": 18.8, "resistivity_times_mean_free_path_along_worst_axis_1e-16_ohm_m2": 48.2, "spin_polarisation_of_current_percent": -53}, "ground_state": {"method": "r²SCAN", "program": "dft", "energy_above_hull_meV_per_atom": 27, "magnetic_order": "ferromagnetic", "kind_of_order_is_decided_in_this_method": false}, "notes_on_the_results": {"notes": ["The plasma frequency is 3.40 eV along a, 1.90 along c and 1.88 along b, with a root mean square of 2.50.", "The resistivity times λ is 18.8 × 10⁻¹⁶ Ω m² along a, 43.6 along c and 48.2 along b, with a harmonic mean of 30.9.", "The mean plasma frequency is 1.21 eV for the majority spin and 2.19 eV for the minority spin, which add in squares. In these sums the two spins have 0.50 and 0.09 states per eV and atom, with root-mean-square velocities of 1.35 and 5.66 × 10⁵ m/s. With one relaxation time, the current's spin polarisation is 53%, in favour of the minority spin.", "The remaining notes are on the crystal's structure and ground state.", "Learned potentials relaxed some other structures of this formula and put them higher, and DFT didn't calculate them, so one may still be lower.", "The magnetic order is undecided, since the lowest states are too close to rank with confidence."]}, "run_times": {"this_property": ["r²SCAN single point with band energies, 11 runs (12 atoms, 480 k-points, spin-polarised): from 2.6 min (bands at 128 k-points) to 4.1 min (bands at 320 k-points) on 16 vCPUs (AMD EPYC), summing to 37 min.", "BoltzTraP2, band interpolation and Boltzmann transport, 4 runs (12 atoms, 9 bands): from 7 s (128 irreducible k-points) to 37 s (2,304 irreducible k-points) on 4 vCPUs, summing to 73 s.", "Together these used 10 vCPU-hours."]}}